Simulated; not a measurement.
{"formula": "SrAl2O4", "space_group": "P2_1", "property": "an insulator's quasiparticle gap, as photoemission measures it", "method": {"name": "G₀W₀, starting from the crystal as relaxed in r²SCAN", "program": "dft", "settings": {"start": "r²SCAN"}, "as_run": ["G₀W₀ from r²SCAN, by the DFT code, on the structure that r²SCAN relaxed in the DFT code, with the screening's full dependence on frequency and without spin–orbit coupling or phonons."], "by_quantity": ["band gap, least direct gap: G₀W₀ from r²SCAN"], "in_general": "One step of many-body perturbation theory corrects a starting functional's band edges for screened exchange and correlation. Excitons, phonons and spin–orbit coupling, which usually lower absorption edges, are left out. Started from r²SCAN it averaged 0.1 eV above 24 simple solids' measured gaps, and started from HSE06 0.3, scattering by 0.2. From r²SCAN, shallow filled d levels left gaps too narrow, by 1.4 eV in CuCl and 0.5 in ZnO, probably partly because our basis is incomplete. The DFT code calculates the quasiparticle levels. Our own scripts extrapolate them in plane waves and k-points, interpolate the corrections onto the crystal's denser bands, and for heavy atoms may estimate spin–orbit coupling from its effect in r²SCAN."}, "notes": ["G₀W₀ from r²SCAN, by the DFT code, on the structure that r²SCAN relaxed in the DFT code, with the screening's full dependence on frequency and without spin–orbit coupling or phonons."], "structure": {"cell": {"a": 5.164, "b": 8.808, "c": 8.445, "beta": 93.5}, "sites": [["Sr", "2a", 0.199, 0, 0.0303], ["Sr", "2a", 0.2516, 0.9929, 0.4898], ["Al", "2a", 0.2, 0.323, 0.32], ["Al", "2a", 0.2222, 0.3247, 0.7082], ["Al", "2a", 0.2713, 0.6547, 0.2], ["Al", "2a", 0.2883, 0.662, 0.8099], ["O", "2a", 0.0623, 0.1985, 0.8287], ["O", "2a", 0.0979, 0.8276, 0.7941], ["O", "2a", 0.1016, 0.5093, 0.7322], ["O", "2a", 0.1181, 0.275, 0.5131], ["O", "2a", 0.3439, 0.5027, 0.3282], ["O", "2a", 0.3541, 0.6064, 0.0082], ["O", "2a", 0.4083, 0.1769, 0.2687], ["O", "2a", 0.4369, 0.8218, 0.2639]], "relaxed_in": "r²SCAN", "starting_structure": "a measured one from the Crystallography Open Database"}, "values": {"band_gap_by_G₀W₀_from_r²SCAN_in_eV": 7.33, "least_direct_gap_by_G₀W₀_from_r²SCAN_in_eV": 7.41, "excess_of_the_least_direct_gap_over_the_band_gap_by_G₀W₀_from_r²SCAN_in_eV": 0.09}, "notes_on_the_results": {"notes": ["Band gap by G₀W₀: 7.33 eV, indirect, from the zone-boundary point k = (0.5, 0, 0) to Γ. The least direct gap is 7.41 eV, at Γ. Here k is in the reciprocal axes of the conventional cell.", "In r²SCAN, G₀W₀'s two edge states lie 4.92 eV apart. With bare exact exchange in place of r²SCAN's exchange and correlation they would lie 14.1 eV apart, so screening takes back 6.8 eV. The quasiparticles' weights Z are 0.80 at the top and 0.87 at the bottom.", "Convergence: 16 k-points, with the screening and the empty bands cut off at 100 eV, give an unconverged 6.71 eV. Extrapolating the mesh, from 8 and 16 points, changes that by −0.01 eV. Extrapolating the basis, by runs with harder PAW files and cutoffs of up to 260 eV on a coarser mesh, and by a remainder that is fitted to higher cutoffs in small cells, changes it by +0.62 eV. The numerical error is about ±0.10 eV, mostly from the basis.", "Spin–orbit coupling changes r²SCAN's gap by under 0.02 eV."], "on_the_method": {"caveats": ["The numerical error is about ±0.10 eV, mostly from the basis."], "uncertainty_of_the_calculation": {"band gap": "0.1 eV"}}}, "run_times": {"this_calculation": ["G₀W₀@r²SCAN quasiparticle energies with their ground state, 3 runs (28 atoms): from 37 s (2 k-points, 1,957 bands, 165 eV screening cutoff) to 49 s (16 k-points, 951 bands, 100 eV screening cutoff) on 16 vCPUs, summing to 2.1 min.", "G₀W₀@r²SCAN quasiparticle energies with their ground state, 2 runs (28 atoms, 2 k-points): 13 s (951 bands, 100 eV screening cutoff) and 27 s (1,049 bands, 105 eV screening cutoff) on 4 vCPUs (AMD EPYC).", "G₀W₀@r²SCAN quasiparticle energies with their ground state (28 atoms, 2 k-points, 3,762 bands, 260 eV screening cutoff): 66 s on 60 vCPUs (AMD EPYC).", "r²SCAN single point with band energies (28 atoms, 24 k-points, bands at 4 k-points): 16 s on 4 vCPUs (AMD EPYC 9R45).", "r²SCAN+SOC single point with band energies (28 atoms, 24 k-points, with a search for the band edges over many further k-points): 34 s on 16 vCPUs (AMD EPYC).", "Together these used 1.9 vCPU-hours."]}}